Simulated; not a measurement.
{"formula": "Zr6AgSb2", "space_group": "P-62m", "property": "optical response and colour of a metal", "method": {"name": "r²SCAN", "program": "dft", "known_error": "In our tests on 21 metals, its reflectance near 633 nm missed the measured one by 4 percentage points in the median, but by 19 to 28 in copper, TiN and AuAl₂, and in an earlier test by 38 in VN."}, "notes": ["The spectrum is that of independent particles, without local fields or spin–orbit coupling. The free electrons' damping isn't calculated, but taken as 0.1 eV. The transitions between bands are smeared by 0.1 eV, and their lifetimes, which would smooth peaks and dips, are left out.", "A reflectance is a flat surface's at normal incidence, and the colour is that of its mirror reflection in daylight. They and ε are means over polarisations. The film is free-standing and has that mean ε, and the sunlight is AM1.5G. The sphere is far smaller than the wavelength, and a value for a range is a mean over photon energy.", "The lowest plasmon is taken as the first energy at which ε₁ rises through zero with an ε₂ under 2, or under 5 if that zero is sharp. The strongest peak of energy loss can lie far higher. Over 8 eV ε₁ often grazes zero, so the plasmon can be many eV wide, and another zero could have counted. Its energy hasn't been tested against measurement."], "structure": {"cell": {"a": 7.82, "c": 3.798}, "sites": [["Zr", "3f", 0.4073, 0, 0], ["Zr", "3g", 0.7458, 0, 0.5], ["Ag", "1a", 0, 0, 0], ["Sb", "2d", "1/3", "2/3", 0.5]], "relaxed_in": "r²SCAN", "starting_structure": "a calculated one from the Alexandria database"}, "values": {"unscreened_plasma_energy_of_free_electrons_eV": 2.94, "least_unscreened_plasma_energy_over_polarisations_eV": 1.75, "polarisation_of_plasmon_and_onset": "along c", "lowest_plasmon_eV": 16.17, "interband_onset_eV": null, "reflectance_percent": {"450 nm": 49, "550 nm": 54, "633 nm": 54, "650 nm": 54}, "permittivity_at_633_nm": {"ε1": 2.4, "ε2": 21}, "interband_ε2": {"0.5 eV": 31, "0.75 eV": 29, "1 eV": 32, "1.25 eV": 34, "1.5 eV": 28, "2 eV": 21, "3 eV": 12, "5 eV": 8.3}, "colour_CIELAB": {"L*": 78, "a*": -2, "b*": 5, "C*": 5}, "sunlight_absorbed_by_an_opaque_piece_percent": 45, "daylight_through_a_10_nm_film_percent": 23, "width_of_hyperbolic_range_eV": 0.0, "absorption_of_a_small_sphere_in_water_um2_per_um3": {"400 to 700 nm": 16, "700 to 1350 nm": 4.7}, "mean_interband_ε2_from_800_to_2500_nm": 31}, "ground_state": {"method": "r²SCAN", "program": "dft", "energy_above_hull_meV_per_atom": 36, "magnetic_order": "none"}, "notes_on_the_results": {"notes": ["The free electrons' plasma energy is 2.94 eV (1.8 across c and 4.5 along c). The plasmon is given for light polarised along c, where the crystal conducts best. That polarisation's ε₁ first rises through zero at 0.92 eV, but with an ε₂ of 27 that is too damped to count as a plasmon. The lowest zero that is sharp, or has little loss, is the plasmon at 16.17 eV.", "Up to 8 eV, the mean ε₂ of the transitions between bands has local peaks of 14 at 4.1 eV and 8.9 at 6.9 eV. For light polarised along c, the ε₂ of the transitions between bands is already over 1 at 0.3 eV, the lowest energy that is looked at, so no onset is given. A clear window, in which it stays under 1 just above the plasmon, is looked for only where the plasmon lies under 5 eV.", "At 633 nm, by axis, ε is 5.0 + 23i across c and −2.9 + 18i along c. Depending on the polarisation, it reflects 53% across c and 55% along c, a contrast of 3 points by the unrounded values.", "The absorption of a small sphere of it in water has no strong, clear peak between 0.5 and 5 eV, but rises to 59 μm² per μm³ by 5 eV. The sphere's plasmon needs ε₁ near −3.5 and a small ε₂.", "From 1.42 eV to 2.25 eV, ε₁ is negative for one polarisation and positive for another, and that is the widest of several such stretches. But to count as hyperbolic it has to be larger in size than ε₂ in both, and no such range is 0.05 eV wide. Within that stretch it comes nearest at 1.67 eV, where ε is 4.3 + 22i across c and −4.1 + 21i along c."]}, "run_times": {"this_property": ["r²SCAN single point with independent-particle optics (9 atoms, 432 k-points, 149 bands, k·p interpolation between the k-points): 2.0 min on 4 vCPUs (AMD EPYC)."]}}